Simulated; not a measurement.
{"formula": "CsNpTaO6", "space_group": "Imma", "property": "effective masses", "method": {"name": "r²SCAN without spin–orbit coupling or phonons, as the bare bands' conductivity masses, averaged over each edge's carriers at 300 K", "program": "The DFT code and BoltzTraP2 26.3.1"}, "notes": ["A carrier's mass is the harmonic mean over directions.", "The distance to the next band is the least at one k-point, among the states within 0.1 eV of the edge.", "The moments are held in their order, which a real crystal may have lost at 300 K. Another order, even of nearly the same energy, can halve or double a heavy mass.", "Values are capped at 50 mₑ. A heavier mass is only rough, and the interpolation's noise can make it far too light.", "In reality an actinide's 5f bands are much changed by spin–orbit coupling and by correlation, which are left out, so the figures for any edge that is made of them are only a rough guide.", "The remaining notes are on the crystal's structure and ground state.", "A partly filled 5f shell has several states in r²SCAN, and a calculation can end in one that is up to 0.1 eV per atom above the lowest, with another gap and another ranking of the magnetic orders.", "The ground state's moments on neptunium are the spins alone, without the orbital moments that spin–orbit coupling brings. The real moments on neptunium, and their order, may be quite different, or they may vanish.", "r²SCAN puts the filled 5f levels of neptunium too high and the empty ones too low, so the real gap may be much wider than r²SCAN's, as it was by 1.5 to 2 eV in our tests of three dioxides.", "With spin–orbit coupling a gap in r²SCAN is usually too narrow, so it needn't be nearer the real one than the gap without.", "r²SCAN can choose the wrong magnetic order, or give one to a crystal that really has none."], "caution": "Some of these results are doubtful; see the notes after them.", "structure": {"cell": {"a": 7.433, "b": 7.784, "c": 10.707}, "sites": [["Cs", "4e", 0, 0.25, 0.6159], ["Np", "4a", 0, 0, 0], ["Ta", "4c", 0.25, 0.25, 0.25], ["O", "4e", 0, 0.25, 0.306], ["O", "4e", 0, 0.25, 0.9267], ["O", "16j", 0.194, 0.0674, 0.1254]], "relaxed_in": "r²SCAN", "starting_structure": "a calculated one from the Alexandria database"}, "values": {"electron_mass_mₑ": 3.7, "electron_masses_by_direction_mₑ": {"along b": 2.1, "along c": 4.9, "along a": 8.0}, "electron_density_of_states_mass_mₑ": 3.4, "effective_density_of_conduction_states_at_300_K_per_cm3": 1.6e+20, "distance_to_the_next_conduction_band_of_its_spin_eV": 0.0, "hole_mass_mₑ": "over 50", "hole_masses_by_direction_mₑ": {"along a": "over 50", "along b": "over 50", "along c": "over 50"}, "hole_density_of_states_mass_mₑ": 39, "effective_density_of_valence_states_at_300_K_per_cm3": 6.1e+21, "distance_to_the_next_valence_band_of_its_spin_eV": 0.0}, "ground_state": {"method": "r²SCAN", "program": "dft", "energy_above_hull_meV_per_atom": 0, "magnetic_order": "antiferromagnetic"}, "notes_on_the_results": {"notes": ["Holes: 9700 mₑ along a, 17000 along b and 18000 along c, with a harmonic mean of 14000. Their density-of-states mass, with all bands and valleys, is 39.1 mₑ. Two bands of one spin meet at the edge, to within 5 meV.", "The gap of these bands, 1.91 eV, is well under HSE06's, 3.43, so their edges may be other states than the real ones, or have other shapes.", "The magnetic cell is twice as large as the crystal's primitive cell. That folds the bands, so the next band can be the same one, brought from another wavevector.", "The remaining notes are on the crystal's structure and ground state.", "The ground state's band edges weren't searched for again with spin–orbit coupling, so its gap with that may be too wide."], "on_the_method": {"known_error": "We have no test on magnets or on bands as narrow as its electrons' and holes', whose masses depend strongly on the functional, and whose real carriers often hop as small polarons."}}, "run_times": {"this_property": ["r²SCAN single point with band energies, 8 runs (36 atoms, 64 k-points, spin-polarised): from 25 s (bands at 1 k-point) to 5.7 min (bands at 160 k-points) on 16 vCPUs, summing to 22 min.", "BoltzTraP2, band interpolation and Boltzmann transport (36 atoms, 32 bands, 195 irreducible k-points): 7 s on 4 vCPUs (AMD EPYC).", "Together these used 6.0 vCPU-hours."]}}